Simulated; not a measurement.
{"formula": "Au5InTe", "space_group": "P4/mmm", "property": "Mössbauer parameters", "of": {"nucleus": "197Au"}, "method": {"name": "r²SCAN", "program": "dft", "known_error": "Those of linear gold(I) were 11 to 38% too small, and those of square-planar gold(III) up to 1.9 mm/s off, most of all where the measured one is near zero."}, "notes": ["Spin–orbit coupling is left out, which can move the gradients at and beside Au, In and Te. In our tests it moved some heavy elements' by next to nothing, and Bi's in Bi₂Se₃ by over half."], "caution": "Some of these results are doubtful; see the notes after them.", "structure": {"cell": {"a": 4.155, "c": 8.387}, "sites": [["Au", "1a", 0, 0, 0], ["Au", "4i", 0, 0.5, 0.2492], ["In", "1c", 0.5, 0.5, 0], ["Te", "1b", 0, 0, 0.5]], "relaxed_in": "r²SCAN", "starting_structure": "a calculated one from the Alexandria database"}, "values": {"sites": {"Au1": {"isomer_shift_mm_per_s": null, "quadrupole_splitting_mm_per_s": -0.91, "Vzz_1e21_V_per_m2": -8.57, "asymmetry": 0, "Vzz_axis": "along c"}, "Au2": {"isomer_shift_mm_per_s": null, "quadrupole_splitting_mm_per_s": -0.72, "Vzz_1e21_V_per_m2": -6.51, "asymmetry": 0.55, "Vzz_axis": "at right angles to c"}}}, "ground_state": {"method": "r²SCAN", "program": "dft", "energy_above_hull_meV_per_atom": 132, "magnetic_order": "none"}, "notes_on_the_results": {"notes": ["The parameters are for atoms at rest. Velocities are for the γ ray of 77.3 keV. The splitting has the sign of eQVzz, for the ground level's tabulated quadrupole moment Q of +547 mb (Stone, IAEA, INDC(NDS)-0833, 2021). A site's number counts its element's sites in the structure's order.", "At Au1 the isomer shift comes out as +0.44 mm/s.", "At Au1, a coarser mesh of k-points changes the quadrupole splitting by 0.05 mm/s.", "At Au2 the isomer shift comes out as +0.09 mm/s.", "By Löwdin's projections in the DFT code, Au1's d orbitals hold 9.72 electrons, and dxy + dx²−y² − (dxz + dyz)/2 − dz² is −0.04, with z along the axis of Vzz; Au2's d orbitals hold 9.74 electrons, and dxy + dx²−y² − (dxz + dyz)/2 − dz² is 0.00, with z along the axis of Vzz. These counts move charge from anions to cations, so they compare only between sites with like neighbours, and to about 0.03 electron. A positive imbalance makes Vzz more positive, but uneven p orbitals, which aren't counted, often outweigh it.", "The isomer shift is against a source in Pt, from the density at the nucleus by a straight line that is fitted to the measured shifts of 12 sites. It misses those by nearly a fifth of their range, so the shift isn't given as a value."]}, "run_times": {"this_property": ["r²SCAN single point with electric field gradients (7 atoms, 2,700 k-points): 56 s on 4 vCPUs (Intel Xeon).", "r²SCAN single point with electric field gradients on a coarser k-mesh as a check (7 atoms, 1,210 k-points): 21 s on 4 vCPUs (Intel Xeon).", "r²SCAN single point (7 atoms, 576 k-points): 31 s on 4 vCPUs (Intel Xeon).", "Together these used 7.2 vCPU-minutes."]}}